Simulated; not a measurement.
{"formula": "LaCoO3", "space_group": "R-3c", "property": "orbital make-up of the electronic states", "method": {"name": "r²SCAN+U (U = 2.3 eV on Co), with Löwdin's projections of the states", "program": "our DFT code", "known_error": "In our tests on eleven compounds of Cr to Ni, VASP's U, which acts on other orbitals than our DFT code's, gave the d states 1 to 9 points more of the valence edge, in one made the lowest empty state another band's, and moved the d states' centre up by up to 0.4 eV and the anion's p down by up to 0.6 in the five where those were compared, while another choice of orbitals often changes a share by 10 to 60% of itself."}, "notes": ["Our DFT code projects the states on free atoms' orbitals, made orthogonal by Löwdin's method, and our own script averages over energy, so counts and shares are approximate.", "A shell's centre is the mean energy of the middle 80% of its filled states, over all its element's atoms, and its marks are the means around their 10% and 90% points. Its count includes its share of the bonds, so a formally empty shell has one too.", "What a shell has below the lowest energy that is counted, as in the 2s bands of N, O and F, is left out, so its count can be short.", "Energies are from the valence-band top, and states are counted down to −12 eV. A shell may have gaps between its marks, so its centre is a mean and needn't be a level. Weight in a distant band can pull a mark far out, and the centre too.", "The U lowers the filled states of the shell that it acts on and raises the empty ones, so these figures depend on its size.", "The shares of the highest filled and the lowest empty state are means over any states that are degenerate with them. Those within 0.3 eV can differ, since a flatter band nearby can outweigh that state.", "The rest of the states lies in shells that aren't named, such as most elements' outer s, or in no orbital, as between the atoms. Most metals' empty p shells aren't projected on, so their neighbours' counts and shares take in part of that weight.", "The d shell of La is wide enough to take in part of the neighbours' states, so its weight in the filled states can be too high.", "The f shell of La is empty in the free atom, so its count is mixed in from other states, and its weight in the filled states depends much on the projection.", "The remaining notes are on the crystal's structure and ground state.", "In a compound of low-spin Fe, Co or Ni without moments, the gap in r²SCAN+U can be too wide as well as too narrow."], "caution": "The crystal's structure or ground state is in some doubt; see the notes after the results.", "values": {"filled_shells": {"La 5d": {"electrons_per_atom": 1.1, "centre_eV": -2.72, "lower_mark_eV": -4.9, "upper_mark_eV": -0.6}, "La 4f": {"electrons_per_atom": 0.2, "centre_eV": -1.8, "lower_mark_eV": -4.3, "upper_mark_eV": -0.4}, "Co 3d": {"electrons_per_atom": 7.0, "centre_eV": -2.74, "lower_mark_eV": -4.9, "upper_mark_eV": -0.4}, "O 2p": {"electrons_per_atom": 4.9, "centre_eV": -2.41, "lower_mark_eV": -4.9, "upper_mark_eV": -0.5}}, "shares_within_0.3_eV_of_the_valence_band_top_percent": {"O 2p": 61, "Co 3d": 33, "La 5d": 2, "La 4f": 1, "the rest": 2}, "shares_within_0.3_eV_of_the_conduction_band_bottom_percent": {"Co 3d": 87, "O 2p": 7, "La 5d": 1, "the rest": 5}, "shares_of_the_highest_filled_state_percent": {"O 2p": 49, "Co 3d": 47, "La 4f": 1, "the rest": 3}, "shares_of_the_lowest_empty_state_percent": {"Co 3d": 94, "La 4f": 1, "the rest": 5}}, "structure": {"cell": {"a": 5.436, "c": 13.083}, "sites": [["La", "6a", 0, 0, 0.25], ["Co", "6b", 0, 0, 0], ["O", "18e", 0.4491, 0, 0.25]], "relaxed_in": "r²SCAN+U (U = 2.3 eV on Co)", "starting_structure": "a calculated one from the Materials Project"}, "ground_state": {"method": "r²SCAN+U", "program": "our DFT code", "energy_above_hull_meV_per_atom": 0, "magnetic_order": "none"}, "notes_on_the_results": {"notes": ["The remaining notes are on the crystal's structure and ground state.", "It has no moments but a trace, of 0.08 μB. Its two spins still fill differently shaped orbitals. That is a mixture of low and high spin, which this method can give near a spin crossover, and which may not be real."]}, "run_times": {"this_property": ["Our DFT code, r²SCAN+U single point with density of states (10 atoms, 6×6×6 k-mesh, 13×13×13 k-mesh for the density of states, spin-polarised): 21 s on 16 vCPUs (AMD EPYC)."]}}